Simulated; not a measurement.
{"formula": "Cd2Nb2O7", "space_group": "Ima2", "property": "lattice thermal conductivity", "of": {"temperature_K": 300}, "method": {"name": "the phonons' Boltzmann equation with three-phonon, four-phonon and isotope scattering, and wave-like tunnelling between branches, on forces from r²SCAN", "program": "The DFT code, phono3py 4.13 and FourPhonon 1.3, with our own scripts for the force constants", "known_error": "In our tests near 300 K, some in PBEsol, crystals that were too anharmonic for this method or had imaginary modes came out at 0.3 to 4 times the measured value."}, "notes": ["An element's sites are numbered in the order in which the structure lists them.", "Wavevectors q are in the reciprocal axes of the conventional cell. After ≡ comes the shortest equivalent one.", "The remaining notes are on the crystal's structure and ground state.", "The gap in r²SCAN is typically 20 to 30% too narrow, by our tests."], "caution": "Some of these results are doubtful; see the notes after them.", "values": {"conductivity_W_per_m_K": null}, "structure": {"cell": {"a": 7.332, "b": 10.405, "c": 7.381}, "sites": [["Cd", "4a", 0, 0, 0], ["Cd", "4b", 0.25, 0.2437, 0.2443], ["Nb", "4a", 0, 0, 0.4999], ["Nb", "4b", 0.25, 0.7437, 0.7538], ["O", "4b", 0.25, 0.0668, 0.4789], ["O", "4b", 0.25, 0.1256, 0.9878], ["O", "4b", 0.25, 0.6802, 0.4856], ["O", "8c", 0.0542, 0.6244, 0.7892], ["O", "8c", 0.0589, 0.6268, 0.1746]], "relaxed_in": "r²SCAN", "starting_structure": "a calculated one from the Materials Project"}, "ground_state": {"method": "r²SCAN", "program": "dft", "energy_above_hull_meV_per_atom": 11, "magnetic_order": "none"}, "notes_on_the_results": {"notes": ["The conductivity isn't settled, since at 300 K the calculated widths of its phonons are on average 8.8% of their frequencies, and we trust this perturbation theory only up to 8%. The fitted force constants give no imaginary phonon.", "The solution itself came to 1.62 W/(m K), as a mean over directions. That and the figures below may be far off, and count as no values. In our tests, crystals that were too anharmonic mostly came out at 0.4 to 0.9 times their measured conductivities, but CuI at 4 times. The force constants were fitted to the forces in 70 randomly displaced supercells, with Born charges found by perturbation theory with r²SCAN.", "By direction, the solution came to 1.71 W/(m K) along a, 1.65 along b and 1.49 along c.", "The heat capacity is 2.60 MJ/(m³ K). In displacements as large as classical thermal motion's, the cubic forces are 16% of the harmonic ones. The strongest bonds set that figure, which says little of a loosely held atom. Over all the modes, most of which carry little heat, the phonons' widths are on average 8.8% of their frequencies. Four-phonon collisions make 26% of the scattering of those that carry the heat.", "Half of the heat is carried by phonons below 104 cm⁻¹, and nine tenths below 349, in a spectrum that reaches 906. Half is carried by free paths of over 1.2 nm, in modes that hold 4.9% of the heat capacity. Half is carried by phonons that are faster than 2.0 km/s, and half by those that live longer than 0.65 ps. These medians follow whichever modes still carry the heat, so more scattering can raise them.", "By frequency, in steps of 50 cm⁻¹ from zero, the shares of the heat are 27, 17, 23, 11, 4, 4, 4, 3 and 3%, with 5% above 450. By branch, counted from the lowest at each wavevector, the first 6 carry 11, 15, 4, 3, 1 and 1%, and the other 60 together 66%.", "These are the 8 modes with the largest shares of the heat on this mesh of 250 wavevectors, each with its number of equivalent wavevectors, its frequency, speed and lifetime, and their joint share: branch 4 at q = (0, 0, 1/5), ×2, 50 cm⁻¹, 4.1 km/s, 3.3 ps, 2.4%; branch 2 at q = (0, 1/5, 0), ×2, 22 cm⁻¹, 3.1 km/s, 9.1 ps, 2.3%; branch 1 at q = (1/5, 0, 0), ×2, 27 cm⁻¹, 2.7 km/s, 6.9 ps, 2.2%; branch 2 at q = (0, 1/5, 1/5), ×4, 32 cm⁻¹, 2.4 km/s, 5.3 ps, 2.1%; branch 3 at q = (0, 1/5, 0), ×2, 38 cm⁻¹, 5.2 km/s, 2.6 ps, 1.8%; branch 2 at q = (1/5, 1/5, 0), ×4, 32 cm⁻¹, 2.4 km/s, 4.5 ps, 1.8%; branch 2 at q = (1/5, 0, 0), ×2, 28 cm⁻¹, 2.9 km/s, 3.2 ps, 1.2%; branch 3 at q = (1/5, 0, 0), ×2, 50 cm⁻¹, 3.9 km/s, 1.6 ps, 1.1%. The modes nearest Γ also stand for the longer waves that the mesh misses, so their shares, and those of the lowest frequencies, depend on the mesh. The four-phonon rates are sampled at random, so the lifetime and share of a mode that is scattered mostly that way can be far off.", "It would be 15% higher without four-phonon scattering, the same with one isotope of each element, and the same by relaxation times, which treat every collision as resisting the flow. Tunnelling between modes gives 65% of it, or 1.0 W/(m K), which is left out of the shares of the heat above. Our own correction for the longest sound waves, which phono3py's mesh samples poorly, gives 3% of the conductivity. In grains of 100 nm, whose walls scatter every phonon, it is 1.60 W/(m K), or 99% as much. That includes 1.0 W/(m K) of tunnelling, which was calculated again with the walls' scattering added to the modes' widths. Of the heat in those grains, tunnelling aside, half is carried below 105 cm⁻¹ and nine tenths below 357, and the lowest three branches carry 28%. With tunnelling, the conductivity within such a grain is 1.69 W/(m K) along a, 1.63 along b and 1.47 along c. Tunnelling isn't calculated again for the mean values without four-phonon scattering and with one isotope of each element, but is held at 1.0 W/(m K).", "By the fitted force constants, the lowest optical mode at Γ is 45 cm⁻¹, with 52% of its kinetic energy on Cd (38% on Cd1 and 14% on Cd2) and 45% on Nb (37% on Nb1); and the lowest mode of the waves that double the cell, at the zone-boundary point q = (0, 0, 1) ≡ (0, 1, 0), is 33 cm⁻¹, with 50% of its kinetic energy on O (22% on O5 and 17% on O4), 38% on Nb (37% on Nb1) and 12% on Cd. Under 40 cm⁻¹ the fit can be off by tens of cm⁻¹, and can hide a weak instability. A mode can be low because its atoms are heavy, so these shares needn't show which atom is held most loosely.", "At 300 K its phonons are strongly damped. Heat then also shifts their frequencies, which is left out, and can change the value by a third or more.", "In its harmonic spectrum, by frozen waves, a mode at Γ or on the zone's boundary is too soft, beside the calculation's noise, to be sure of its frequency or that it's real."]}, "run_times": {"this_property": ["Drawing of randomly displaced supercells: 2 s on 4 vCPUs (AMD EPYC).", "r²SCAN single point, 48 runs: from 9 s (110 atoms, 2 k-points) to 27 s (110 atoms, 2×2×2 k-mesh) on 16 vCPUs, summing to 11 min.", "r²SCAN single point, 26 runs: from 14 s (66 atoms, 4 k-points) to 36 s (88 atoms, 2 k-points) on 4 vCPUs (AMD EPYC), summing to 11 min.", "r²SCAN DFPT permittivity and Born charges with their ground state (22 atoms, 45 k-points, further k-points of its own for the field's response): 21 s on 16 vCPUs (AMD EPYC).", "phono3py and FourPhonon, phonon Boltzmann transport with three-phonon scattering and randomly sampled four-phonon processes, after a fit of force constants to given forces (22 atoms, 250 three-phonon q-points): 5.7 min on 16 vCPUs (Intel Xeon).", "Together these used 5.4 vCPU-hours."]}}